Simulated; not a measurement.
{"formula": "Ca2MgIr2In3", "space_group": "Cm", "property": "relaxed structure and formation energy", "method": {"name": "r²SCAN", "program": "our DFT code", "known_error": "On alloys and other crystals with few anions or none in our tests, it missed measured formation enthalpies by 0.05 eV per atom and volumes by 1.5% on average. Its competing phases and elements may have used any of our builds. Put on one zero, their energies agreed within 0.13 meV per atom in nine of ten, but about one magnetic run in fifty ended in another state."}, "notes": ["A learned potential took the relaxation's first steps, and DFT finished it. No distortion of lower symmetry was looked for, except any that an order of spins or orbitals brings, so the crystal may be unstable against one.", "The values with spin–orbit coupling rest on a further run, with no atom moved. All the others leave it out. In our tests on six compounds, our DFT code and VASP differed by 0.01 eV per atom on average in the coupling's effect on the formation energy.", "The hull is built from a list of measured and predicted phases of these elements, in the same method. Most of those were relaxed by a learned potential and then loosely by DFT, which in a few left the potential's cell as it was.", "In our tests the cohesive energies of 22 transition metals missed by 0.4 eV per atom on average, and a compound carries its elements' errors in proportion.", "The states at the Fermi level are averaged over about 0.1 eV.", "A label such as Ca1 counts that element's sites, in the structure's order.", "Our list of phases has no other structure of this formula, so none was compared."], "values": {"formation_energy_eV_per_atom": -0.519, "energy_above_hull_meV_per_atom": 17, "cohesive_energy_eV_per_atom": 3.93, "band_gap_eV": 0.0, "states_at_fermi_level_per_eV_per_atom": 0.46, "unenhanced_sommerfeld_coefficient_mJ_per_K2_per_mol_of_atoms": 1.09, "density_g_per_cm3": 7.76, "volume_Å3_per_atom": 22.29, "magnetic_order": "none", "formation_energy_with_spin_orbit_eV_per_atom": -0.507, "band_gap_with_spin_orbit_eV": 0.0, "states_at_fermi_level_with_spin_orbit_per_eV_per_atom": 0.49, "dimensions_of_bonding": 3, "is_polar": true, "nearest_neighbours_Å": {"Mg–Ir": 2.72, "Ir–In": 2.74, "Ca–Ir": 2.97}, "neighbours": {"Ca1": "3 Ir (1 at 2.97 and 2 at 3.10 Å), 8 In at 3.34 to 3.49 Å and 2 Mg at 3.42 Å", "Ca2": "3 Ir (1 at 2.97 and 2 at 3.11 Å), 3 Mg (1 at 3.31 and 2 at 3.51 Å) and 7 In at 3.34 to 3.43 Å", "Mg": "3 Ir (2 at 2.72 and 1 at 2.77 Å), 4 In (2 at 3.02, 1 at 3.11 and 1 at 3.37 Å) and 5 Ca (1 at 3.31, 2 at 3.42 and 2 at 3.51 Å)", "Ir1": "5 In (2 at 2.74, 2 at 2.77 and 1 at 2.81 Å), 1 Mg at 2.77 Å and 3 Ca (1 at 2.97 and 2 at 3.10 Å)", "Ir2": "2 Mg at 2.72 Å, 4 In (2 at 2.74, 1 at 2.75 and 1 at 2.78 Å) and 3 Ca (1 at 2.97 and 2 at 3.11 Å)", "In1": "3 Ir (2 at 2.74 and 1 at 2.81 Å), 1 Mg at 3.11 Å, 3 In (2 at 3.16 and 1 at 3.19 Å) and 5 Ca (2 at 3.34, 1 at 3.41 and 2 at 3.43 Å)", "In2": "3 Ir (2 at 2.74 and 1 at 2.78 Å), 4 In (2 at 3.16, 1 at 3.18 and 1 at 3.19 Å) and 5 Ca (2 at 3.34, 1 at 3.39 and 2 at 3.45 Å)", "In3": "3 Ir (1 at 2.75 and 2 at 2.77 Å), 3 Mg (2 at 3.02 and 1 at 3.37 Å), 1 In at 3.18 Å and 5 Ca (2 at 3.35, 1 at 3.40 and 2 at 3.49 Å)"}, "lowest_mixture_of_other_formulas": [{"formula": "CaIn2", "space_group": "P6_3/mmc", "share_of_atoms": 0.562, "formation_energy_eV_per_atom": -0.594, "structure_is_from": "the Materials Project"}, {"formula": "MgIr", "space_group": "Cmce", "share_of_atoms": 0.25, "formation_energy_eV_per_atom": -0.401, "structure_is_from": "the Materials Project"}, {"formula": "CaIr2", "space_group": "P6_3/mmc", "share_of_atoms": 0.188, "formation_energy_eV_per_atom": -0.545, "structure_is_by_analogy": true}], "energy_above_that_mixture_meV_per_atom": 17}, "structure": {"cell": {"a": 10.466, "b": 4.254, "c": 8.011, "beta": 90.39}, "sites": [["Ca", "2a", 0, 0, 0], ["Ca", "2a", 0.1263, 0, 0.5029], ["Mg", "2a", 0.4046, 0, 0.3086], ["Ir", "2a", 0.284, 0, 0.9996], ["Ir", "2a", 0.8427, 0, 0.5043], ["In", "2a", 0.4179, 0, 0.697], ["In", "2a", 0.7116, 0, 0.8049], ["In", "2a", 0.7159, 0, 0.2023]], "relaxed_in": "r²SCAN", "before_relaxation": {"source": "a calculated one from the Open Quantum Materials Database", "space_group": "Cm", "cell": {"a": 10.488, "b": 4.288, "c": 8.052, "beta": 90.3}, "sites": [["Ca", "2a", 0, 0, 0], ["Ca", "2a", 0.1298, 0, 0.5003], ["Mg", "2a", 0.4084, 0, 0.3052], ["Ir", "2a", 0.2861, 0, 0.9984], ["Ir", "2a", 0.845, 0, 0.5005], ["In", "2a", 0.422, 0, 0.695], ["In", "2a", 0.7123, 0, 0.8024], ["In", "2a", 0.7135, 0, 0.2013]]}}, "notes_on_the_results": {"notes": ["The formation energy is relative to fcc Ca, hcp Mg, fcc Ir and tetragonal In.", "No lower state came from starting with parallel or opposed spins."]}, "run_times": {"relaxation_and_ground_state": ["The learned potential PET-MAD, first guess at the structure, which DFT may not use (8 atoms): 17 s on 4 vCPUs (AMD EPYC).", "Our DFT code, r²SCAN single point, 4 runs (8 atoms): from 21 s (225 k-points, light settings) to 31 s (240 k-points, light settings) on 4 vCPUs (AMD EPYC), summing to 1.8 min.", "Our DFT code, r²SCAN single point, 8 runs: from 11 s (8 atoms, 225 k-points, spin-polarised, light settings) to 27 s (16 atoms, 120 k-points, spin-polarised, light settings) on 16 vCPUs (AMD EPYC), summing to 2.2 min.", "Our DFT code, r²SCAN relaxation (8 atoms, 240 k-points, 6 steps): 17 s on 16 vCPUs (AMD EPYC).", "Our DFT code, r²SCAN single point with band energies (8 atoms, 240 k-points, bands at 347 k-points): 19 s on 16 vCPUs (AMD EPYC).", "Our DFT code, r²SCAN single point with density of states (8 atoms, 108 k-points, 864-point k-mesh for the density of states): 20 s on 16 vCPUs (AMD EPYC).", "Our DFT code, r²SCAN+SOC single point with density of states (8 atoms, 108 k-points, 864-point k-mesh for the density of states): 55 s on 16 vCPUs (AMD EPYC).", "Together these used 74 vCPU-minutes."]}}